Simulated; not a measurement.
{"fragment": "WOF4", "formula": "WOF4", "covered_by": "N(CH3)2*, 4 in the cell, or 3.2 a nm²", "face": "tetragonal WSi₂(112)", "about": "Part of a network of reactions for the thermal atomic layer deposition of WSi2 on itself. The slab was cut from the crystal at rev-vdW-DF2's lattice (a = 3.226, c = 7.858 Å), and is 8.4 Å thick, with its lowest 57% of atoms held and Si outermost. In rev-vdW-DF2 it had the lowest surface energy of 19 endings of 9 low-index faces that aren't polar, each in its smallest cell, at chemical potentials midway between those of the film's equilibria with its two neighbouring solids. In rev-vdW-DF2's tests of this slab with Cl, CO and an adatom, a finer k-mesh than the energies' moved an energy of adsorption by up to 0.005 eV (0.3%), a wider cell (where the site was the same) by 0.04 eV (2.4%), and more held layers by 0.09 eV (5.5%), where the percentages are of those energies' mean size. Its outer atoms shift off their symmetric places, in patterns that lie within 0.02 eV a cell of one another. The film is taken to be this form of the crystal, though it may grow in another, or be amorphous.", "method": "Plane-wave PAW DFT in our DFT code. rev-vdW-DF2 made the structures and vibrations, from starts that learned potentials proposed, and r²SCAN+rVV10, optB88-vdW and RPBE are single points on those structures. optB88-vdW is close kin to rev-vdW-DF2, so their agreement shows little. RPBE has no dispersion, so it binds large fragments too weakly, to the slab and to each other. A star marks what is adsorbed. Energies are electronic, with no zero-point energy unless they say so. PET-MAD ran with D3 dispersion. The slab is W24Si60, with its lowest 48 atoms held, in a cell of 1.24 nm² by 27.5 Å, with a dipole correction. Its k-mesh is 2×2 shifted for structures and 3×3 for energies, which are extrapolated from a Gaussian smearing of 0.2 eV. Each energy had a search for lower electronic states. rev-vdW-DF2's also tested for a magnet, and the other methods have spin only where it found one. In a bond or a structure the slab's atoms are marked (s) and the layer's (l), and z is from the slab's highest atom under the layer alone. Atoms count as bonded within 1.22 times the sum of their covalent radii plus 0.1 Å, and hollows of different stacking aren't told apart. Wavenumbers are with the slab held still, so by the reduced mass the stretch of a bond to one of its atoms is too low, by up to about half where that atom is much the lighter. The layer is held still too, so the stretch of a heavy atom's bond to one of its light atoms can be several times too low. The layer's copies are spectators, and whatever the equation names is added to them. Every structure has that same count, which stay whole on the slab but are arranged anew, and its energy is taken against the layer alone, as its own search arranged it, which needn't be the lowest way. What is added can squeeze the spectators into the rest of a small cell, which can cost more than on a wide face at this coverage. Only a metal atom that is added, bare or in a complex, may bond to spectators, and not if one of its ligands is their like. Any other bond to one counts as another species, and so as another step. Whether such a layer would form, or last at a process's temperature, isn't tested here.", "the_layer_alone_in_rev-vdW-DF2": {"copies_by_their_bonds": {"N to 1 Si": 4}}, "known_errors": ["Against 9 binding energies of H, O and small molecules on Ru, Rh and Ir, derived from measurements, the mean absolute error was 0.33 eV (29% of the mean size) in rev-vdW-DF2, 0.49 (43%) in r²SCAN+rVV10, 0.33 (29%) in optB88-vdW and 0.29 (25%) in RPBE. In rev-vdW-DF2, all of them were too strong. RPBE's error is mostly that of NH₃ and two alkanes, which it binds too weakly or not at all. In rev-vdW-DF2, 7 differences between them of over 0.2 eV (0.61 on average) were 25% off, and 100% had the right sign. So rev-vdW-DF2 missed our pass mark (0.2 eV and 25%, with differences under 50% off and 85% right in sign). Trends between faces are barely tested. No measured case had a halogen, a precursor or a large ligand, or was on Mo or a compound.", "In all 26 whole reactions that were checked against tabulated enthalpies (of metal halides, carbonyls and RuO₄), all four methods put the way from the gaseous precursor to the film too far uphill, by a mean 1.6 to 1.9 eV a molecule (47% to 57% of the mean size). Their spread doesn't show this error, and how it's shared among the steps is unknown.", "That check is of clean faces. Among spectators only two values were checked, water's binding among O on Ru and CO's barrier to burning among O on Rh (with 0.44 of a layer, against the measured 0.5), and the mean absolute error was 0.18 eV (20% of the mean size) in rev-vdW-DF2, 0.33 (37%) in r²SCAN+rVV10, 0.18 (21%) in optB88-vdW and 0.27 (30%) in RPBE. These are too few for a pass.", "A lower arrangement may exist. A fragment that is no step's reactant has seldom had such a start.", "Of 161 random states and tops on covered faces, a search twice as long from another seed found one lower by over 0.1 eV for 29 (18%), by 1.12 eV at most, and only a higher one for 25. It found one for 1 of the 2 that had none.", "In 14 random cases with no spin in the narrower cells, VASP's r²SCAN+rVV10 gave the saddles' heights over their two ends within 0.008 eV of this program's on average (1.0% of their mean size), and 0.04 eV at worst."], "search": "The learned potential PET-MAD relaxed 56 starts, and then 32 changes to the lowest. The starts brought the free molecule down onto the layer or into a hole in it, or took its poses from the clean face, so a lower form may lie behind a barrier. Another learned potential relaxed the lowest again. DFT relaxed 6 of the proposed structures. The given state is from one that was taken from the path of a step.", "reaction": "WOF4(g) → WOF4*", "its_energy_eV": {"covered": {"rev-vdW-DF2": -0.71, "r²SCAN+rVV10": -1.01, "optB88-vdW": -0.93, "RPBE": 0.22, "range": "1.23 eV, 171% of their mean size (0.30 eV without RPBE)", "signs": "differ, but only by RPBE's"}, "clean": {"rev-vdW-DF2": -0.56, "r²SCAN+rVV10": -0.63, "optB88-vdW": -0.69, "RPBE": -0.02}}, "rise_from_the_clean_face_eV": {"rev-vdW-DF2": -0.15, "r²SCAN+rVV10": -0.38, "optB88-vdW": -0.23, "RPBE": 0.23, "range": "0.61 eV, 246% of their mean size (0.23 eV without RPBE)", "signs": "differ, but only by RPBE's"}, "in_rev-vdW-DF2": {"bonded": "O to 1 Si", "bonded_on_the_clean_face": "W to 1 Si", "bonds_to_the_slab_Å": {"O6–Si(s)": [1.81]}, "own_bonds_Å": {"W1–F2": 1.9, "W1–F3": 1.88, "W1–F4": 1.91, "W1–F5": 1.88, "W1–O6": 1.78}, "bader_charge_e": -0.88, "bader_charges_e": {"W1": 2.85, "F2": -0.64, "F3": -0.61, "F4": -0.65, "F5": -0.62, "O6": -1.21}, "work_function_eV": {"the_layer_alone": 3.76, "with_it": 4.42}, "moment_of_the_cell_μB": 0.83, "to_the_nearest_spectators_Å": ["F5–H(l) 2.61", "F4–H(l) 2.81", "W1–H(l) 3.19"], "structure_Å": "W1 0.00 0.00 3.20; F2 1.40 -0.62 4.32; F3 -1.15 -0.89 4.39; F4 -1.57 0.92 2.61; F5 0.75 1.71 3.40; O6 0.43 -0.80 1.67; Si(s) 0.62 -0.90 -0.13; H(l) -0.27 3.62 1.95; H(l) -4.08 -0.30 2.97; H(l) 3.07 0.84 2.99"}, "run_times": ["a search for a fragment's layers with the learned potential PET-MAD (165 atoms): 5,395 s on 16 vCPUs (AMD EPYC).", "anneals by molecular dynamics, and relaxations with a learned potential, and not DFT (120 atoms): 59 s on one shared H100.", "relaxations with a learned potential, and not DFT, 2 runs (120 to 126 atoms): 2 to 3 s each on one shared H100.", "rev-vdW-DF2 relaxation of a slab in our DFT code, 11 runs (120 to 126 atoms): 252 to 444 s each on 16 vCPUs (AMD EPYC, Intel Xeon).", "rev-vdW-DF2 single point on a slab in our DFT code, with a search for lower electronic states, 3 runs (120 atoms): 23 to 436 s each on 16 vCPUs (AMD EPYC, Intel Xeon).", "a search for a fragment's poses with the learned potential PET-MAD (90 atoms): 1,081 s on 16 vCPUs (AMD EPYC).", "a search for a fragment's poses among spectators with the learned potential PET-MAD (126 atoms): 509 s on 16 vCPUs (AMD EPYC).", "r²SCAN+rVV10 single point on a slab in our DFT code, with a search for lower electronic states (120 atoms): 355 s on 16 vCPUs (Intel Xeon).", "optB88-vdW single point on a slab in our DFT code, with a search for lower electronic states (120 atoms): 110 s on 16 vCPUs (Intel Xeon).", "RPBE single point on a slab in our DFT code, with a search for lower electronic states (120 atoms): 39 s on 16 vCPUs (AMD EPYC).", "rev-vdW-DF2 single point on a slab in our DFT code, with a search for lower electronic states, 2 runs (126 atoms): 165 to 312 s each on 32 vCPUs (AMD EPYC, Intel Xeon).", "rev-vdW-DF2 force constants of an adsorbate by finite differences in our DFT code (126 atoms): 1,068 s on 16 vCPUs (Intel Xeon).", "r²SCAN+rVV10 single point on a slab in our DFT code, with a search for lower electronic states (126 atoms): 282 s on 32 vCPUs (AMD EPYC).", "optB88-vdW single point on a slab in our DFT code, with a search for lower electronic states (126 atoms): 280 s on 32 vCPUs (AMD EPYC).", "RPBE single point on a slab in our DFT code, with a search for lower electronic states (126 atoms): 192 s on 32 vCPUs (Intel Xeon)."]}